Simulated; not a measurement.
{"step": "Al(CH3)Cl* → Al(CH3)* + Cl*", "face": "Rh(111)", "about": "Part of a network of reactions for the thermal atomic layer deposition of Rh on itself. The slab was cut from the crystal at rev-vdW-DF2's lattice (a = 3.811 Å), and is 6.6 Å thick, with its lowest 50% of atoms held. In rev-vdW-DF2's tests of this slab with Cl, CO and an adatom, a finer k-mesh than the energies' moved an energy of adsorption by up to 0.01 eV (0.6%), a wider cell (where the site was the same) by 0.04 eV (2.1%), and more held layers by 0.06 eV (3.0%), where the percentages are of those energies' mean size. The clean slab has no moment in rev-vdW-DF2, but r²SCAN+rVV10 has a magnetic state that is 3 meV an atom lower, which isn't used.", "method": "Plane-wave PAW DFT in our DFT code. rev-vdW-DF2 made the structures and vibrations, from starts that learned potentials proposed, and r²SCAN+rVV10, optB88-vdW and RPBE are single points on those structures. optB88-vdW is close kin to rev-vdW-DF2, so their agreement shows little, and RPBE has no dispersion, so it binds large fragments too weakly. A star marks what is adsorbed. Each fragment is alone in its cell on a clean face, where a film that grows is crowded and rough. Energies are electronic, with no zero-point energy unless they say so. The slab is Rh64, with its lowest 32 atoms held, in a cell of 1.01 nm² by 25 Å, with a dipole correction. Its k-mesh is 2×2 shifted for structures and 3×3 shifted for energies, which are extrapolated from a Gaussian smearing of 0.2 eV. Each energy had a search for lower electronic states. rev-vdW-DF2's also tested for a magnet, and the other methods have spin only where it found one. Wavenumbers are with the slab held still, so by the reduced mass the stretch of a bond to one of its atoms is too low, by up to about half where that atom is much the lighter. Reactants and products are each at their lowest found, and apart, from runs that aren't among those timed here. Atoms count as bonded within 1.22 times the sum of their covalent radii plus 0.1 Å, and hollows of different stacking aren't told apart.", "search": "The learned potential PET-MAD began 18 scans and 40 guesses with the bonds half made, and refined the lowest, which it also tried at 24 other places. Another learned potential climbed from 32 copies of the lowest tops. DFT tried 4 of the lowest paths, and a lower one may exist. Moves between sites and conformers are taken to be faster than the step. One calculator jumped between all these structures, which is the likely cause of any warning on its trajectory's energy.", "known_errors": ["Against 15 barriers of small molecules on Ru, Rh, Ir and NiAl, derived from measurements (three are those of functionals that match molecular beams, one of them RPBE), the mean absolute error was 0.41 eV (46% of the mean size) in rev-vdW-DF2, 0.50 (55%) in r²SCAN+rVV10, 0.35 (39%) in optB88-vdW and 0.16 (18%) in RPBE. On average rev-vdW-DF2 put the 7 from the gas 0.56 eV (77%) too low, the 5 splittings on the surface 0.29 eV (31%) too low and the 3 recombinations 0.28 eV (22%) too high. In rev-vdW-DF2, 29 differences between them of over 0.2 eV (0.87 on average) were 58% off, and 86% had the right sign. So rev-vdW-DF2 missed our pass mark (0.2 eV and 25%, with differences under 50% off and 85% right in sign). RPBE met it. Trends between faces are barely tested. No measured case had a halogen, a precursor or a large ligand, or was on Mo or a silicide.", "In all 26 whole reactions that were checked against tabulated enthalpies (of metal halides, carbonyls and RuO₄), all four methods put the way from the gaseous precursor to the film too far uphill, by a mean 1.6 to 1.9 eV a molecule (47% to 57% of the mean size). Their spread doesn't show this error, and how it's shared among the steps is unknown.", "A random 162 steps were searched again on PET-MAD alone, about three times as hard and from another seed. In rev-vdW-DF2 its top was over 0.1 eV lower (about 14% of a typical barrier) in 24, and that much higher in 11. Only 10 of the lower ones were converged saddles that lead to the products, and those were at most 0.5 eV lower.", "As a test of the program alone, VASP made r²SCAN+rVV10 single points on the same structures for 1099 steps of smaller fragments without spin. Its barriers differed from our DFT code's by a mean 0.004 eV (0.6% of their mean size), and by at most 0.03."], "outcome": "The top is a saddle that was converged on DFT's forces, with a negative curvature along its mode. DFT relaxations from its two sides gave the structures before and after it. Those could stop at 0.05 eV/Å, so either may be a shelf and no true minimum. The saddle's mode hardly changes the reacting Al–Cl distance, so it's mainly another motion, such as a turn, a slide or an approach to the slab.", "top_above_the_reactants_eV": {"rev-vdW-DF2": 0.13, "r²SCAN+rVV10": 0.11, "optB88-vdW": 0.15, "RPBE": 0.19, "range": "0.08 eV, 55% of their mean size (0.04 eV without RPBE)"}, "reaction_energy_eV": {"rev-vdW-DF2": -0.2, "r²SCAN+rVV10": -0.25, "optB88-vdW": -0.12, "RPBE": -0.05, "range": "0.20 eV, 129% of their mean size (0.13 eV without RPBE)", "signs": "agree"}, "rates": {"about": "By transition-state theory, at kT/h over the highest in free energy of the top and the two sides, with no tunnelling, diffusion or count of equivalent paths. Where two fragments meet, a constant is per site, and is to be multiplied by both coverages. The adsorbate's atoms vibrate harmonically on a rigid slab, with imaginary modes and those under 50 cm⁻¹ raised to that, which understates the entropy of what is loosely bound.", "°C": [200, 300, 400], "forward": {"rev-vdW-DF2_zero_point_change_to_the_top_eV": -0.01, "rev-vdW-DF2_prefactor_over_the_top_at_300_°C_per_s": "1.6e+12", "log10_rate_constant_per_s": {"rev-vdW-DF2": [10.9, 11.2, 11.3], "r²SCAN+rVV10": [11.0, 11.3, 11.4], "optB88-vdW": [10.6, 10.9, 11.1], "RPBE": [10.3, 10.6, 10.9], "range": [0.7, 0.7, 0.5], "range_without_RPBE": [0.4, 0.4, 0.3]}}, "backward": {"rev-vdW-DF2_zero_point_change_to_the_top_eV": 0.0, "rev-vdW-DF2_prefactor_over_the_top_at_300_°C_per_s": "3.4e+12", "log10_rate_constant_per_s": {"rev-vdW-DF2": [9.1, 9.7, 10.1], "r²SCAN+rVV10": [8.7, 9.3, 9.8], "optB88-vdW": [9.7, 10.2, 10.5], "RPBE": [10.1, 10.5, 10.8], "range": [1.4, 1.2, 1.0], "range_without_RPBE": [1.0, 0.9, 0.7]}}}, "in_rev-vdW-DF2": {"apart": {"Al(CH3)Cl*": "Al to 3 Rh; Cl to 1 Rh", "Al(CH3)*": "Al to 3 Rh", "Cl*": "Cl to 3 Rh"}, "along_the_path": {"before": {"eV_against_the_top_on_the_structures_mesh": -0.11, "parting_Al1–Cl6_Å": 2.29, "bonded": "Al to 3 Rh; Cl to 1 Rh"}, "top": {"eV_against_the_top_on_the_structures_mesh": 0.0, "parting_Al1–Cl6_Å": 2.4, "bonded": "Al to 3 Rh; Cl to 1 Rh"}, "after": {"eV_against_the_top_on_the_structures_mesh": -0.12, "parting_Al1–Cl6_Å": 3.19, "bonded": "Al to 3 Rh; Cl to 3 Rh"}}, "at_the_top": {"bonds_to_the_slab_Å": {"Al1–Rh(s)": [2.46, 2.49, 2.74], "Cl6–Rh(s)": [2.46]}, "own_bonds_Å": {"Al1–C2": 1.96, "C2–H3": 1.1, "C2–H4": 1.1, "C2–H5": 1.1, "Al1–Cl6": 2.4}, "bader_charge_e": 0.77, "bader_charges_e": {"Al1": 2.03, "C2": -0.71, "H3": 0.02, "H4": 0.02, "H5": 0.02, "Cl6": -0.6}, "work_function_eV": {"clean": 5.43, "with_it": 5.16}, "d_band_centre_of_the_bonded_atoms_when_clean_eV": -1.77, "largest_move_of_a_slab_atom_Å": 0.09, "wavenumbers_cm-1": "55i 47 68 93 113 148 156 236 264 625 635 663 1155 1390 1396 2939 3019 3031", "structure_Å": "Al1 0.00 0.00 2.01; C2 -0.32 -0.63 3.83; H3 0.63 -0.69 4.38; H4 -0.78 -1.63 3.82; H5 -0.99 0.06 4.36; Cl6 0.96 2.17 2.31; Rh(s) -0.06 1.95 0.08; Rh(s) 1.35 -0.47 0.00; Rh(s) -1.44 -0.43 0.03"}}, "run_times": ["a search for a fragment's poses with the learned potential PET-MAD (70 atoms): 429 s on 16 vCPUs (AMD EPYC).", "a search for a step's saddles with the learned potential PET-MAD (70 atoms): 496 s on 16 vCPUs (AMD EPYC).", "rev-vdW-DF2 search for a saddle and its ends in our DFT code, with the learned potential PET-MAD choosing the steps, 2 runs (70 atoms): 573 to 5,668 s each on 16 vCPUs (Intel Xeon).", "rev-vdW-DF2 relaxation of a slab in our DFT code (64 atoms): 27 s on 16 vCPUs (AMD EPYC).", "rev-vdW-DF2 single point on a slab in our DFT code, with a search for lower electronic states, 3 runs (64 to 70 atoms): 18 to 898 s each on 16 vCPUs (AMD EPYC, Intel Xeon).", "r²SCAN+rVV10 single point on a slab in our DFT code, with a search for lower electronic states, 2 runs (64 to 70 atoms): 101 to 245 s each on 16 vCPUs (AMD EPYC, Intel Xeon).", "optB88-vdW single point on a slab in our DFT code, with a search for lower electronic states, 2 runs (64 to 70 atoms): 40 to 57 s each on 16 vCPUs (AMD EPYC).", "RPBE single point on a slab in our DFT code, with a search for lower electronic states, 2 runs (64 to 70 atoms): 29 to 176 s each on 16 vCPUs (AMD EPYC, Intel Xeon).", "searches for saddles and their ends with a learned potential, and not DFT (70 atoms): 8 s on one shared H100.", "rev-vdW-DF2 force constants of an adsorbate by finite differences in our DFT code (70 atoms): 835 s on 16 vCPUs (AMD EPYC)."]}